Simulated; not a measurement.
{"material": "Co(0001) on BN(110) (zinc blende structure)", "family": "metal films on covalent crystals", "design": {"metal": "Co(0001)", "substrate": "cBN(110)"}, "interface": "Co(0001) on BN(110) (zinc blende structure)", "metal_structure": "hcp", "model": "A clean film on a clean face, at 0 K. It is strained to a common cell with at least six of its atoms to a layer, and never to a smaller one or a multiple of that, even where the two lattices match, so it usually meets the face at many different sites. The work of adhesion is the work to part them, or twice the metal's surface energy if that is less. The contact angle follows from it by the Young–Dupré equation.", "method": "r²SCAN+rVV10 with PAW at 450 eV, in the DFT code. The learned potential PET-MAD searched for the face's reconstruction and the film's placing, and DFT relaxed the lowest that it found, with the ceramic's lower half held and the film's outer layers rigid. There is no dipole correction. Each material's crystal and surface energy, and an insulator's band edges, were calculated once beforehand, and aren't among this design's timed runs.", "check_against_measurements": {"summary": "This method failed its check. The work of adhesion was compared with published wetting, mostly read at second hand. Nearly all is of liquid drops, whose works were divided by 0.78, the median ratio of the liquids' measured tensions to the calculated surface energies. On 27 pairs, changes were 0.65 J/m² off, where 0.45 was allowed and predicting none gives 0.61, and the values were 0.7 J/m² too high on average, perhaps because the measured faces were oxidised. Changes of metal on one crystal were 0.44 off, against 0.70, and changes of crystal 0.92, against 0.36. The angle was not scored, and the height and the barrier are unchecked. Only six of the listed crystals were compared, and no film of Sb, Bi or a compound.", "properties": {}}, "warnings": ["The pair was screened for reactions by a potential with no spin, which can miss this metal's."], "work_of_adhesion_J_per_m2": 1.91, "work_to_part_J_per_m2": 1.91, "work_to_part_before_sides_relax_J_per_m2": 2.97, "work_to_part_by_PET_MAD_J_per_m2": 2.16, "given_back_as_sides_relax_J_per_m2": {"film": 0.2, "ceramic": 0.86}, "contact_angle_degrees": 105, "metal_surface_energy_J_per_m2": 2.55, "ceramic_surface_energy_mean_of_both_faces_J_per_m2": 3.31, "first_layer_above_highest_ceramic_atom_angstrom": 1.81, "first_layer_to_nearest_ceramic_atom": {"Co–B": {"least_angstrom": 2.12, "mean_angstrom": 2.33, "film_atoms": 10, "film_atoms_near_the_least": 8, "near_means_within_angstrom": 0.35}, "Co–N": {"least_angstrom": 1.97, "mean_angstrom": 2.19, "film_atoms": 10, "film_atoms_near_the_least": 8, "near_means_within_angstrom": 0.35}}, "in_the_top_angstrom_of_a_cell_of_the_bare_face": "1 N and 1 B", "area_angstrom2": 55.2, "film_principal_strains": [0.0348, 0.0139], "angle_as_laid_between_film_shortest_in_plane_bond_and_face_shortest_repeat_degrees": 25.2, "k_mesh": [6, 2, 1], "electron_barrier_with_HSE06_edges_eV": 3.04, "ceramic_HSE06_gap_on_its_mesh_eV": 5.8, "barrier_range_over_the_middle_atoms_eV": 0.27, "barrier_definition": "The bulk's HSE06 conduction edge, lined up on the electrostatic potential at the slab's middle atoms, less the slab's r²SCAN+rVV10 Fermi level. The range is the span of those atoms' line-ups. That span is between single sites of a thin, relaxed slab, and isn't the mean's error. In 173 test designs the innermost atoms alone moved the mean by at most about 0.25 eV.", "bulk_HSE06_and_r2SCAN_edges_seconds_on_16_CPUs": 7, "structure_relaxed_by_PET_MAD": {"cell_angstrom": [[2.55, 3.607, 0.0], [-10.201, 7.213, 0.0], [0.0, 0.0, 26.234]], "elements": ["B", "B", "B", "B", "B", "B", "N", "N", "N", "N", "N", "N", "B", "B", "B", "B", "B", "B", "N", "N", "N", "N", "N", "N", "B", "B", "B", "B", "B", "B", "N", "N", "N", "N", "N", "N", "B", "B", "B", "B", "B", "B", "N", "N", "N", "N", "N", "N", "B", "B", "B", "B", "B", "B", "N", "N", "N", "N", "N", "N", "B", "B", "B", "B", "B", "B", "N", "N", "N", "N", "N", "N", "B", "B", "B", "B", "B", "B", "N", "N", "N", "N", "N", "N", "Co", "Co", "Co", "Co", "Co", "Co", "Co", "Co", "Co", "Co", "Co", "Co", "Co", "Co", "Co", "Co", "Co", "Co", "Co", "Co", "Co", "Co", "Co", "Co", "Co", "Co", "Co", "Co", "Co", "Co", "Co", "Co", "Co", "Co", "Co", "Co", "Co", "Co", "Co", "Co"], "positions_angstrom": [[-6.375, 8.829, 5.712], [-3.825, 5.222, 5.712], [-6.375, 5.222, 5.712], [-1.275, 5.222, 5.712], [-8.925, 8.829, 5.712], [-1.275, 1.615, 5.712], [-7.65, 8.166, 5.5], [-5.1, 4.559, 5.5], [-5.1, 8.166, 5.5], [-2.55, 4.559, 5.5], [0.0, 0.953, 5.5], [0.0, 4.559, 5.5], [-7.651, 7.201, 6.72], [-2.55, 7.201, 6.72], [-5.1, 7.201, 6.72], [-2.55, 3.594, 6.72], [-7.651, 10.807, 6.72], [0.0, 3.594, 6.72], [-8.926, 6.325, 6.745], [-3.825, 6.325, 6.745], [-6.375, 6.325, 6.745], [-3.825, 2.718, 6.745], [1.275, 2.718, 6.745], [-1.275, 2.718, 6.745], [-6.376, 9.006, 8.065], [-3.825, 5.4, 8.065], [-6.376, 5.4, 8.065], [-1.275, 5.4, 8.065], [-8.926, 9.006, 8.065], [-1.275, 1.793, 8.065], [-7.651, 8.108, 8.053], [-5.1, 4.502, 8.053], [-5.1, 8.108, 8.053], [-2.55, 4.502, 8.053], [0.0, 0.895, 8.053], [0.0, 4.502, 8.053], [-7.651, 7.213, 9.327], [-5.101, 3.607, 9.327], [-5.101, 7.213, 9.327], [-2.55, 3.607, 9.327], [0.0, 0.0, 9.327], [0.0, 3.607, 9.327], [-8.926, 6.312, 9.327], [-3.826, 6.312, 9.327], [-6.376, 6.312, 9.327], [-3.826, 2.705, 9.327], [1.275, 2.705, 9.327], [-1.275, 2.705, 9.327], [-6.375, 9.015, 10.6], [-3.819, 5.413, 10.588], [-6.372, 5.416, 10.595], [-1.274, 5.405, 10.587], [-8.932, 9.003, 10.592], [-1.278, 1.793, 10.595], [-7.651, 8.112, 10.617], [-5.096, 4.516, 10.609], [-5.095, 8.124, 10.604], [-2.549, 4.51, 10.594], [-0.007, 0.891, 10.602], [-0.002, 4.501, 10.613], [-7.651, 7.2, 11.904], [-2.535, 7.209, 11.871], [-5.081, 7.222, 11.891], [-2.55, 3.594, 11.87], [-7.668, 10.788, 11.886], [-0.015, 3.58, 11.897], [-8.931, 6.322, 11.892], [-3.813, 6.34, 11.88], [-6.354, 6.342, 11.894], [-3.824, 2.726, 11.87], [1.261, 2.691, 11.896], [-1.288, 2.71, 11.882], [-6.363, 8.967, 13.115], [-3.794, 5.35, 13.054], [-6.345, 5.353, 13.069], [-1.29, 5.348, 13.046], [-8.956, 8.895, 13.049], [-1.293, 1.737, 13.101], [-7.636, 8.118, 13.177], [-5.067, 4.533, 13.157], [-5.064, 8.182, 13.09], [-2.548, 4.549, 13.064], [-0.042, 0.899, 13.098], [-0.032, 4.525, 13.134], [-0.271, 5.446, 14.863], [2.026, 6.576, 14.847], [-2.429, 6.89, 14.787], [-0.039, 7.952, 14.953], [-4.584, 8.24, 14.941], [-2.239, 9.342, 14.852], [-6.423, 9.717, 15.064], [-4.295, 10.807, 14.878], [-8.243, 11.256, 14.916], [-6.082, 12.419, 15.019], [-0.909, 6.742, 16.77], [1.417, 7.856, 16.836], [-2.958, 8.152, 16.827], [-0.648, 9.298, 16.787], [-4.937, 9.635, 16.854], [-2.712, 10.639, 16.804], [-6.989, 11.142, 16.883], [-4.662, 12.161, 16.899], [1.212, 5.377, 16.797], [-6.725, 13.684, 16.8], [-0.285, 5.435, 18.731], [2.011, 6.517, 18.731], [-2.325, 6.877, 18.731], [-0.03, 7.959, 18.731], [-4.365, 8.32, 18.731], [-2.07, 9.402, 18.731], [-6.405, 9.763, 18.731], [-4.11, 10.845, 18.731], [-8.446, 11.205, 18.731], [-6.15, 12.287, 18.731], [-0.88, 6.757, 20.734], [1.416, 7.839, 20.734], [-2.92, 8.2, 20.734], [-0.625, 9.282, 20.734], [-4.96, 9.642, 20.734], [-2.665, 10.724, 20.734], [-7.0, 11.085, 20.734], [-4.705, 12.167, 20.734], [1.16, 5.315, 20.734], [-6.745, 13.61, 20.734]]}, "structure_relaxed_by_DFT": {"cell_angstrom": [[2.55, 3.607, 0.0], [-10.201, 7.213, 0.0], [0.0, 0.0, 26.234]], "elements": ["B", "B", "B", "B", "B", "B", "N", "N", "N", "N", "N", "N", "B", "B", "B", "B", "B", "B", "N", "N", "N", "N", "N", "N", "B", "B", "B", "B", "B", "B", "N", "N", "N", "N", "N", "N", "B", "B", "B", "B", "B", "B", "N", "N", "N", "N", "N", "N", "B", "B", "B", "B", "B", "B", "N", "N", "N", "N", "N", "N", "B", "B", "B", "B", "B", "B", "N", "N", "N", "N", "N", "N", "B", "B", "B", "B", "B", "B", "N", "N", "N", "N", "N", "N", "Co", "Co", "Co", "Co", "Co", "Co", "Co", "Co", "Co", "Co", "Co", "Co", "Co", "Co", "Co", "Co", "Co", "Co", "Co", "Co", "Co", "Co", "Co", "Co", "Co", "Co", "Co", "Co", "Co", "Co", "Co", "Co", "Co", "Co", "Co", "Co", "Co", "Co", "Co", "Co"], "positions_angstrom": [[-6.375, 8.829, 5.712], [-3.825, 5.222, 5.712], [-6.375, 5.222, 5.712], [-1.275, 5.222, 5.712], [-8.925, 8.829, 5.712], [-1.275, 1.615, 5.712], [-7.65, 8.166, 5.5], [-5.1, 4.559, 5.5], [-5.1, 8.166, 5.5], [-2.55, 4.559, 5.5], [0.0, 0.953, 5.5], [0.0, 4.559, 5.5], [-7.651, 7.201, 6.72], [-2.55, 7.201, 6.72], [-5.1, 7.201, 6.72], [-2.55, 3.594, 6.72], [-7.651, 10.807, 6.72], [0.0, 3.594, 6.72], [-8.926, 6.325, 6.745], [-3.825, 6.325, 6.745], [-6.375, 6.325, 6.745], [-3.825, 2.718, 6.745], [1.275, 2.718, 6.745], [-1.275, 2.718, 6.745], [-6.376, 9.006, 8.065], [-3.825, 5.4, 8.065], [-6.376, 5.4, 8.065], [-1.275, 5.4, 8.065], [-8.926, 9.006, 8.065], [-1.275, 1.793, 8.065], [-7.651, 8.108, 8.053], [-5.1, 4.502, 8.053], [-5.1, 8.108, 8.053], [-2.55, 4.502, 8.053], [0.0, 0.895, 8.053], [0.0, 4.502, 8.053], [-7.651, 7.213, 9.327], [-5.101, 3.607, 9.327], [-5.101, 7.213, 9.327], [-2.55, 3.607, 9.327], [0.0, 0.0, 9.327], [0.0, 3.607, 9.327], [-8.926, 6.312, 9.327], [-3.826, 6.312, 9.327], [-6.376, 6.312, 9.327], [-3.826, 2.705, 9.327], [1.275, 2.705, 9.327], [-1.275, 2.705, 9.327], [-6.373, 9.011, 10.606], [-3.82, 5.408, 10.6], [-6.376, 5.408, 10.608], [-1.277, 5.403, 10.596], [-8.931, 9.003, 10.598], [-1.277, 1.791, 10.599], [-7.651, 8.112, 10.609], [-5.097, 4.513, 10.613], [-5.098, 8.114, 10.607], [-2.55, 4.506, 10.594], [-0.005, 0.892, 10.597], [-0.004, 4.501, 10.608], [-7.656, 7.203, 11.904], [-2.538, 7.212, 11.898], [-5.091, 7.208, 11.908], [-2.547, 3.587, 11.88], [-7.661, 10.792, 11.886], [-0.013, 3.581, 11.895], [-8.927, 6.324, 11.888], [-3.815, 6.332, 11.896], [-6.369, 6.326, 11.901], [-3.822, 2.72, 11.881], [1.263, 2.699, 11.891], [-1.285, 2.703, 11.885], [-6.371, 8.971, 13.101], [-3.786, 5.328, 13.055], [-6.37, 5.35, 13.106], [-1.292, 5.334, 13.055], [-8.959, 8.914, 13.056], [-1.287, 1.712, 13.077], [-7.646, 8.144, 13.144], [-5.072, 4.538, 13.169], [-5.094, 8.148, 13.117], [-2.54, 4.533, 13.065], [-0.03, 0.904, 13.089], [-0.026, 4.517, 13.136], [-0.066, 5.452, 14.928], [2.261, 6.602, 14.872], [-2.274, 6.798, 14.882], [0.044, 7.899, 15.015], [-4.429, 8.163, 15.081], [-2.133, 9.258, 15.005], [-6.267, 9.742, 15.122], [-4.087, 10.74, 14.793], [-8.132, 11.234, 14.996], [-5.902, 12.249, 15.096], [-0.76, 6.702, 16.892], [1.564, 7.824, 16.866], [-2.807, 8.083, 16.936], [-0.502, 9.222, 16.896], [-4.762, 9.612, 16.944], [-2.519, 10.606, 16.974], [-6.832, 11.09, 16.988], [-4.485, 12.118, 16.966], [1.343, 5.344, 16.889], [-6.562, 13.633, 16.905], [-0.163, 5.344, 18.941], [2.132, 6.426, 18.941], [-2.203, 6.787, 18.941], [0.092, 7.869, 18.941], [-4.243, 8.23, 18.941], [-1.948, 9.312, 18.941], [-6.283, 9.672, 18.941], [-3.988, 10.754, 18.941], [-8.324, 11.115, 18.941], [-6.028, 12.197, 18.941], [-0.758, 6.667, 20.944], [1.538, 7.749, 20.944], [-2.798, 8.11, 20.944], [-0.503, 9.192, 20.944], [-4.838, 9.552, 20.944], [-2.543, 10.634, 20.944], [-6.878, 10.995, 20.944], [-4.583, 12.077, 20.944], [1.282, 5.224, 20.944], [-6.623, 13.52, 20.944]]}, "run_times": ["search of a film's placings with PET-MAD (124 atoms): 148 s on 16 vCPUs (AMD EPYC).", "r²SCAN+rVV10 relaxation of a slab (124 atoms): 785 s on 60 vCPUs (Intel Xeon).", "r²SCAN+rVV10 relaxation of a slab, 4 runs (40 to 84 atoms): 41 to 834 s each on 16 vCPUs (Intel Xeon).", "r²SCAN+rVV10 levels of a slab (124 atoms): 102 s on 60 vCPUs (Intel Xeon)."]}